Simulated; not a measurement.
{"formula": "La8SnSb3Te4", "space_group": "R-3m", "property": "electric field gradients and quadrupole couplings", "method": {"name": "r²SCAN+rVV10", "program": "dft", "known_error": "In our tests on 74 crystals, 83 quadrupole couplings of various elements lay typically 10% from the measured ones, and within 25% four times in five, though small ones can be far off."}, "notes": ["The gradients are for atoms at rest. Vzz is the tensor's principal value of largest size. A coupling is the size of eQVzz/h, for the isotope's tabulated quadrupole moment Q (Stone, IAEA, INDC(NDS)-0833, 2021). A site's number counts its element's sites in the structure's order.", "Spin–orbit coupling is left out, which can move the gradients at and beside Sn, Sb and Te. In our tests it moved some heavy elements' by next to nothing, and Bi's in Bi₂Se₃ by over half."], "caution": "Some of these results are doubtful; see the notes after them.", "structure": {"cell": {"a": 9.211, "c": 22.541}, "sites": [["La", "6c", 0, 0, 0.253], ["La", "18h", 0.1656, 0.8344, 0.0802], ["Sn", "3a", 0, 0, 0], ["Sb", "9e", 0.5, 0, 0], ["Te", "3b", 0, 0, 0.5], ["Te", "9d", 0.5, 0, 0.5]], "relaxed_in": "r²SCAN+rVV10", "starting_structure": "a calculated one from the Alexandria database"}, "values": {"sites": {"La1": {"Vzz_1e21_V_per_m2": 0.34, "asymmetry": 0.0, "isotope": "139La", "quadrupole_coupling_size_MHz": 1.69, "highest_NQR_line_MHz": 0.362}, "La2": {"Vzz_1e21_V_per_m2": -1.49, "asymmetry": 0.22, "isotope": "139La", "quadrupole_coupling_size_MHz": 7.44, "highest_NQR_line_MHz": 1.59}, "Sn": {"Vzz_1e21_V_per_m2": 1.19, "asymmetry": 0.0}, "Sb": {"Vzz_1e21_V_per_m2": 1.85, "asymmetry": 0.6, "Vzz_axis": "along c", "isotope": "121Sb", "quadrupole_coupling_size_MHz": 24.3, "highest_NQR_line_MHz": 6.86}, "Te1": {"Vzz_1e21_V_per_m2": -1.75, "asymmetry": 0.0}, "Te2": {"Vzz_1e21_V_per_m2": -2.38, "asymmetry": 0.16}}}, "ground_state": {"method": "r²SCAN+rVV10", "program": "dft", "energy_above_hull_meV_per_atom": 2, "magnetic_order": "none"}, "notes_on_the_results": {"notes": ["At Sb, a coarser mesh of k-points changes the gradient by 8%.", "By Löwdin's projections, Sb's p orbital along the axis of Vzz holds 1.31 electrons, and the two across it 1.29 each on average. These counts move charge from anions to cations, so they compare only between sites with like neighbours, and to about 0.03 electron. In our tests an imbalance of under 0.2 electron followed the gradient poorly.", "At La1, La2, Sn, Te1 and Te2, a coarser mesh of k-points may change the gradient by up to a quarter, or by 0.04 × 10²¹ V/m² where it is small."]}, "run_times": {"this_property": ["r²SCAN+rVV10 single point with electric field gradients, 2 runs (16 atoms): 23 s (6×6×6 k-mesh) and 45 s (7×7×7 k-mesh) on 16 vCPUs (Intel Xeon).", "r²SCAN+rVV10 single point (16 atoms, 432 k-points): 44 s on 16 vCPUs (AMD EPYC).", "Together these used 30 vCPU-minutes."]}}